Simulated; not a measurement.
{"formula": "TlPbHgCl5", "space_group": "C2/c", "property": "relaxed structure and formation energy", "method": {"name": "r²SCAN+rVV10", "program": "dft"}, "notes": ["A learned potential took the relaxation's first steps, and DFT finished it. No distortion of lower symmetry was looked for, except any that an order of spins or orbitals brings, so the crystal may be unstable against one.", "The values with spin–orbit coupling rest on a further run, with no atom moved. All the others leave it out. In our tests on four compounds of Pb, formation energies lay 0.12 eV per atom below measured enthalpies on average without the coupling, and 0.03 below with it.", "The hull is built from a list of measured and predicted phases of these elements, in the same method. Most of those were relaxed by a learned potential and then loosely by DFT, which in a few left the potential's cell as it was.", "Without spin–orbit coupling, which lowers free atoms of Tl, Pb, Bi and Po, the cohesive energy is too high.", "A label such as Cl1 counts that element's sites, in the structure's order.", "The formation energy is relative to hcp Tl, fcc Pb, solid Hg and Cl₂ molecules.", "Our list of phases has no other structure of this formula, so none was compared.", "Without spin–orbit coupling, the gap in r²SCAN+rVV10 of a halide of Tl or Pb is typically about 10% too narrow."], "values": {"formation_energy_eV_per_atom": -1.101, "energy_above_hull_meV_per_atom": 87, "cohesive_energy_eV_per_atom": 2.7, "band_gap_eV": 2.86, "gap_is_direct": false, "least_direct_gap_eV": 2.88, "density_g_per_cm3": 5.22, "volume_Å3_per_atom": 31.41, "magnetic_order": "none", "formation_energy_with_spin_orbit_eV_per_atom": -1.037, "band_gap_with_spin_orbit_eV": 2.77, "least_direct_gap_with_spin_orbit_eV": 2.79, "dimensions_of_bonding": 3, "is_polar": false, "nearest_neighbours_Å": {"Hg–Cl": 2.52, "Pb–Cl": 2.79, "Tl–Cl": 3.01}, "neighbours": {"Tl": "5 Cl (1 at 3.01, 2 at 3.14 and 2 at 3.42 Å) [4 more Cl at 3.76 to 3.79 Å]", "Pb": "6 Cl (2 at 2.79, 2 at 2.91 and 2 at 2.92 Å) [PbCl₆ octahedron, angles 78 to 102°]", "Hg": "4 Cl at 2.52 Å [HgCl₄ tetrahedron, angles 97 to 118°]", "Cl1": "2 Pb at 2.79 Å and 1 Tl at 3.01 Å", "Cl2": "1 Hg at 2.52 Å, 1 Pb at 2.91 Å and 1 Tl at 3.14 Å", "Cl3": "1 Hg at 2.52 Å, 1 Pb at 2.92 Å (Hg–Cl–Pb 121°) and 1 Tl at 3.42 Å"}, "shortest_distances_of_other_pairs_Å": {"Tl–Hg": 3.94}, "lowest_mixture_of_other_formulas": [{"formula": "TlHgCl3", "space_group": "Pnma", "share_of_atoms": 0.625, "formation_energy_eV_per_atom": -1.022, "structure_is_from": "the Materials Project"}, {"formula": "PbCl2", "space_group": "Pnma", "share_of_atoms": 0.375, "formation_energy_eV_per_atom": -1.464, "structure_is_from": "the Materials Project"}], "energy_above_that_mixture_meV_per_atom": 87}, "structure": {"cell": {"a": 8.928, "b": 12.308, "c": 9.824, "beta": 111.42}, "sites": [["Tl", "4e", 0, 0.3529, 0.25], ["Pb", "4a", 0, 0, 0], ["Hg", "4e", 0, 0.6732, 0.25], ["Cl", "4e", 0, 0.108, 0.25], ["Cl", "8f", 0.1343, 0.2102, 0.6176], ["Cl", "8f", 0.1759, 0.4317, 0.9701]], "relaxed_in": "r²SCAN+rVV10", "before_relaxation": {"source": "a calculated one from the Alexandria database", "space_group": "C2/c", "cell": {"a": 9.309, "b": 12.645, "c": 10.337, "beta": 113.07}, "sites": [["Tl", "4e", 0, 0.3402, 0.25], ["Pb", "4a", 0, 0, 0], ["Hg", "4e", 0, 0.6797, 0.25], ["Cl", "4e", 0, 0.0941, 0.25], ["Cl", "8f", 0.1257, 0.2085, 0.6184], ["Cl", "8f", 0.1754, 0.4416, 0.9455]]}}, "notes_on_the_results": {"notes": ["Through its 5 Cl, Tl shares edges with 2 Pb and 1 Hg, and corners with 2 Pb and 2 Hg. Through its 6 Cl, Pb shares edges with 2 Tl, and corners with 2 Tl, 2 Pb (Pb–Cl–Pb 123°) and 4 Hg. Through its 4 Cl, Hg shares an edge with 1 Tl, and corners with 2 Tl and 4 Pb.", "No moments survive from a start with parallel spins.", "The band gap is indirect, from a point near k = (0.69, 0, −0.07) to the zone-boundary point k = (0.5, 0.5, 0). At their nearest, the two edges' k-points lie 0.29 Å⁻¹ apart. The least direct gap lies at the zone-boundary point k = (0.5, 0.5, 0). Here k is in the reciprocal axes of the conventional cell."], "on_the_method": {"known_error": "On compounds with a large volume per atom in our tests, it missed measured formation enthalpies by 0.06 eV per atom and volumes by 1.7% on average. Its competing phases and elements may have used any of our builds. Put on one zero, their energies agreed within 0.13 meV per atom in nine of ten, but about one magnetic run in fifty ended in another state."}}, "run_times": {"relaxation_and_ground_state": ["The learned potential PET-MAD, first guess at the structure, which DFT may not use (16 atoms): 16 s on 4 vCPUs (Intel Xeon).", "r²SCAN+rVV10 single point (16 atoms, 3×3×3 k-mesh, spin-polarised): 6 s on 16 vCPUs (Intel Xeon).", "r²SCAN+rVV10 single point (16 atoms, 16 k-points): 11 s on 4 vCPUs (Intel Xeon).", "r²SCAN+rVV10 relaxation, 2 runs (16 atoms): 15 s (84 k-points, 2 steps) and 19 s (3×3×3 k-mesh, 9 steps) on 16 vCPUs (Intel Xeon).", "r²SCAN+rVV10 single point with band energies, 3 runs (16 atoms, 3×3×3 k-mesh): from 6 s (bands at 10 k-points) to 15 s (bands at 57 k-points) on 16 vCPUs (Intel Xeon), summing to 33 s.", "r²SCAN+rVV10+SOC single point with band energies (16 atoms, 16 k-points, bands at 11 k-points): 12 s on 16 vCPUs (Intel Xeon).", "Together these used 24 vCPU-minutes."]}}